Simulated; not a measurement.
{"formula": "C13H8CuN4O6", "space_group": "P-1", "property": "refractive index and optical absorption", "method": {"name": "r²SCAN+rVV10 by independent particles, moved to HSE06's gap, without excitons, local fields, phonons or spin–orbit coupling", "program": "dft", "known_error": "We have no test on magnets, and in our tests on 54 other crystals with direct gaps over 1.2 eV, it missed the refractive index measured below the gap by 3% on average."}, "notes": ["In a magnet one shift for all transitions is crude, and those within an ion's own shell, which colour many such crystals, are missing. Local fields, which are strong in a molecule or a molecular ion, would lower the index most along its bonds, and can halve the birefringence, though they hardly changed a carbonate's.", "The onsets share the error of HSE06's gap. In our tests on nine magnetic oxides of copper, HSE06's gap was always wider than the measured one, by 1.4 eV on average.", "Coordinates of k are in the reciprocal axes of the conventional cell.", "The remaining notes are on the crystal's structure and ground state.", "r²SCAN binds monovalent Cu in oxides too weakly against divalent Cu and the metal, by about 0.1 eV for each Cu atom in our test against measurement. So it makes Cu₂O unstable against CuO and Cu, though the real one is stable.", "Without a U, the gap in r²SCAN+rVV10 of a compound with moments on an open d shell can be several times too narrow.", "r²SCAN+rVV10 can choose the wrong magnetic order, or give one to a crystal that really has none."], "caution": "The crystal's structure or ground state is in some doubt; see the notes after the results.", "structure": {"cell": {"a": 6.55, "b": 9.272, "c": 11.727, "alpha": 106.52, "beta": 98.76, "gamma": 109.25}, "sites": [["Cu", "2i", 0.2079, 0.1637, 0.3693], ["C", "2i", 0.2283, 0.3955, 0.7284], ["C", "2i", 0.2292, 0.3217, 0.5998], ["C", "2i", 0.2438, 0.274, 0.1572], ["C", "2i", 0.238, 0.5643, 0.7407], ["C", "2i", 0.2444, 0.4362, 0.5386], ["C", "2i", 0.2613, 0.2511, 0.0372], ["C", "2i", 0.2632, 0.0241, 0.1378], ["C", "2i", 0.2695, 0.8668, 0.3851], ["C", "2i", 0.2683, 0.9095, 0.2008], ["C", "2i", 0.2696, 1.0002, 0.0158], ["C", "2i", 0.262, 0.5901, 0.6229], ["C", "2i", 0.2799, 0.7582, 0.1485], ["C", "2i", 0.287, 0.718, 0.3314], ["O", "2i", 0.1596, 0.9559, 0.7001], ["O", "2i", 0.2194, 0.3368, 0.8095], ["O", "2i", 0.2171, 0.1801, 0.5414], ["O", "2i", 0.2311, 0.6646, 0.8326], ["O", "2i", 0.2424, 0.3957, 0.425], ["O", "2i", 0.2941, 0.7194, 0.6032], ["N", "2i", 0.2461, 0.1612, 0.206], ["N", "2i", 0.2596, 0.9602, 0.319], ["N", "2i", 0.2698, 0.1132, 0.9665], ["N", "2i", 0.2889, 0.663, 0.2138], ["H", "2i", 0.2152, 0.0271, 0.7871], ["H", "2i", 0.2239, 0.8727, 0.6883], ["H", "2i", 0.2271, 0.3822, 0.2133], ["H", "2i", 0.2647, 0.343, -0.0033], ["H", "2i", 0.2595, 0.9097, 0.4795], ["H", "2i", 0.2706, 0.8873, 0.9558], ["H", "2i", 0.2802, 0.7124, 0.0522], ["H", "2i", 0.2955, 0.642, 0.3857]], "relaxed_in": "r²SCAN+rVV10", "starting_structure": "a measured one from the Crystallography Open Database"}, "values": {"refractive_index_at_long_wavelengths": 2.04, "electronic_permittivity": 4.18, "refractive_index_at_589_nm": 2.31, "refractive_index_at_589_nm_by_polarisation": {"nearly perpendicular to the bc plane": 1.6, "at 13° from b": 2.57, "at 29° from c": 2.61}, "birefringence_at_long_wavelengths": 0.719, "birefringence_at_589_nm": 1.006, "abbe_number": null, "onset_of_direct_absorption_at_1_per_μm_eV": 2.41, "onset_above_band_gap_eV": 0.26, "onset_of_direct_absorption_at_10_per_μm_eV": 2.46, "direct_absorption_at_589_nm_per_μm": 0, "efficiency_of_an_ideal_solar_cell_0.5_μm_thick_by_direct_absorption_percent": 13.9}, "ground_state": {"method": "r²SCAN+rVV10", "program": "dft", "energy_above_hull_meV_per_atom": 290, "magnetic_order": "ferromagnetic", "kind_of_order_is_decided_in_this_method": false}, "notes_on_the_results": {"notes": ["Every transition is moved up by 0.91 eV, which makes the least direct gap 2.26 eV, as in HSE06. The band gap in HSE06 is 2.15 eV, and without a phonon or the flip of a spin nothing is absorbed between the two.", "The transition across r²SCAN+rVV10's least direct gap, at a point near k = (0.14, 0.02, 0.14), is weak: its Kane energy 2|p|²/m is 0.01 eV, as a mean over polarisations. That is summed over the 2 transitions within about 0.03 eV of the lowest. The first transition at that point whose mean Kane energy is 1 eV or more lies 1.23 eV higher.", "Some polarisation reaches 1 per μm at 2.26 eV, and at 2.48 eV all of them do, a spread of 0.22 eV. The first polarisation lies at 43° from b and the last at 21° from a, 68° apart. In between, the strongest absorption falls back to 0.34 per μm, at 2.38 eV.", "Up to 9 eV, the mean ε₂, smoothed by 0.1 eV, has 5 peaks, of which the lowest in energy and the most prominent are 2.2 at 2.5 eV, 5.7 at 3.3 eV, 5.4 at 4.2 eV and 4.1 at 6.8 eV.", "The mean index doesn't rise from 656 nm to 486, where it is 2.22 and 2.12, so it has no Abbe number.", "Sunlight (AM1.5G) offers 11.6 mA/cm² above the band gap of 2.15 eV, of which a film 500 nm thick on a mirror, with no reflection at its front, absorbs 8.2 by direct transitions. With only the radiative loss of a perfect absorber with that gap, a film's efficiency would be 13.9%.", "The remaining notes are on the crystal's structure and ground state.", "Its volume ends 5% smaller than in the measured structure from which it began. The calculation leaves out thermal and zero-point expansion.", "The magnetic order is undecided, since the lowest states are too close to rank with confidence."]}, "run_times": {"this_property": ["HSE06 single point with band energies (64 atoms, 18 k-points, bands at 10 k-points, spin-polarised): 1.8 min on 32 vCPUs (Intel Xeon).", "r²SCAN+rVV10 single point with independent-particle optics (64 atoms, 72 k-points, 288 bands, k·p interpolation between the k-points, spin-polarised): 4.6 min on 16 vCPUs (Intel Xeon).", "r²SCAN+rVV10 single point with independent-particle optics (64 atoms, 72 k-points, 1 k-point for the optics, 76 empty bands, spin-polarised): 3.5 min on 16 vCPUs (Intel Xeon).", "Together these used 3.1 vCPU-hours."]}}